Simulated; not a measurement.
{"formula": "Ba4N2ClF", "space_group": "R-3m", "property": "Bader charges", "method": {"name": "r²SCAN+rVV10, with Bader's analysis of the density", "program": "our DFT code", "known_error": "In our tests on over 100 crystals, our DFT code's and VASP's mean charges of an element differed by 0.01 e in the median, and by about 0.3 e at most, in perchlorates, where our DFT code's match a calculation with all the electrons."}, "notes": ["A Bader charge is not an oxidation state: in a salt it's usually smaller, and in an alloy it also counts how the atoms share the space.", "Our own script averages the atoms' charges, and gives any maximum of the density on a bond between two like atoms of a non-metal or metalloid to those atoms.", "The remaining notes are on the crystal's structure and ground state.", "The gap in r²SCAN+rVV10 is typically 20 to 30% too narrow, by our tests."], "values": {"mean_charges_e": {"Ba": 1.36, "N": -1.86, "Cl": -0.85, "F": -0.9}, "mean_basin_volumes_Å3": {"Ba": 27.0, "N": 20.7, "Cl": 32.6, "F": 16.5}}, "structure": {"cell": {"a": 4.025, "c": 42.43}, "sites": [["Ba", "6c", 0, 0, 0.1253], ["Ba", "6c", 0, 0, 0.3886], ["N", "6c", 0, 0, 0.2431], ["Cl", "3a", 0, 0, 0], ["F", "3b", 0, 0, 0.5]], "relaxed_in": "r²SCAN+rVV10", "starting_structure": "a calculated one, made by putting other elements into a structure from the Materials Project or the Crystallography Open Database and relaxing it with the learned potential PET-OMat"}, "ground_state": {"method": "r²SCAN+rVV10", "program": "our DFT code", "energy_above_hull_meV_per_atom": 2, "magnetic_order": "none"}, "run_times": {"this_property": ["Our DFT code, r²SCAN+rVV10 single point with Bader charges (8 atoms, 200 k-points): 21 s on 4 vCPUs (Intel Xeon)."]}}